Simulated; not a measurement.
{"material": "amorphous Hf₀.₉Mg₀.₁O₁.₃₈N₀.₃₅ on SiGe", "family": "amorphous insulators on silicon, germanium and other cubic channels", "design": {"channel": "SiGe", "host": "Hf", "guest": "Mg", "share": 0.1, "nitrogen": 0.2}, "what": "one cell of amorphous Hf₀.₉Mg₀.₁O₁.₃₈N₀.₃₅", "formula": "Hf36Mg4N14O55", "method": "Quenched from the melt with the learned potential PET-MAD, which also gave the vibrations, and relaxed with its cell in r²SCAN (our DFT code). The gap with vibrations is from one snapshot, so its difference from the gap at rest is noisy. A gap is at Γ. It passes over one filled level for every 20 anions, and up to as many empty ones that are spread over fewer than ten atoms. The optical permittivity is from r²SCAN in VASP.", "check_against_measurements": {"summary": "This method failed its check, against internal photoemission from one group on 12 channels and photoemission from seven groups on silicon. Between channels, a change in the insulator's conduction edge over the channel's valence edge was 0.68 eV off (root mean square), where 0.5 was allowed and predicting no change gives 0.70. A change of insulator was 0.69 eV off for electrons, against 0.64, and 0.87 for holes, against 0.92. Without silica, both were about twice as far off as predicting no change. Against internal photoemission, the conduction edges of insulators other than silica lay 0.5 eV too low on silicon, on average, and 0.5 eV too high on germanium. Barriers for holes were 0.7 eV too high on average, and Al₂O₃'s and HfO₂'s on silicon 0.9 to 2.3 eV too high. Nine of the alloy channels weren't compared, SiGe among them. The channel's gap, which the barrier for electrons subtracts, is unchecked, as are the density, the permittivity and the bonds.", "properties": {}}, "caveats": ["By our own rule, a cell is partly crystallised if its cations' strongest Bragg peak is over half a perfect crystal's. Glassy ones have 0.15 to 0.4 of it, and some lie between.", "The hybrid's gaps of these glasses can miss those of real films by about 2 eV either way. Silica's is 9.9 eV against a measured 8.9 (Afanas'ev and Stesmans, 2000)."], "quench_ps": 13.8, "partly_crystallised": false, "density_g_cm3": 8.83, "optical_permittivity_zz": 4.556, "gap_ev": {"r2scan": 3.412, "hse06": 4.287, "dielectric_dependent_pbe0": 4.784, "dielectric_dependent_pbe0_with_vibrations": 4.45}, "cations": {"Hf": {"anions_around": 6.083, "median_bond_angstrom": 2.113}, "Mg": {"anions_around": 5.0, "median_bond_angstrom": 2.074}}, "largest_force_left_ev_angstrom": 0.009, "structure_from_learned_potential": {"lattice_angstrom": [[11.271, 0.0, 0.0], [0.0, 11.271, 0.0], [0.0, 0.0, 11.271]], "sites_fractional": [["Hf", 0.5081, 0.6023, 0.9942], ["Hf", 0.003, 0.7448, 0.6831], ["Hf", 0.7659, 0.5262, 0.7956], ["O", 0.3524, 0.9398, 0.854], ["Hf", 0.7357, 0.0354, 0.0367], ["O", 0.327, 0.8126, 0.1891], ["Hf", 0.832, 0.246, 0.7592], ["O", 0.5753, 0.0799, 0.944], ["O", 0.0549, 0.992, 0.8665], ["N", 0.6844, 0.0231, 0.4718], ["O", 0.3721, 0.8683, 0.5298], ["Hf", 0.1809, 0.2258, 0.141], ["O", 0.0201, 0.249, 0.3784], ["N", 0.5202, 0.2821, 0.5035], ["O", 0.8109, 0.4112, 0.1745], ["O", 0.2674, 0.2109, 0.2945], ["Mg", 0.1589, 0.4521, 0.2848], ["O", 0.4641, 0.645, 0.1564], ["Hf", 0.0455, 0.6759, 0.3471], ["Hf", 0.3352, 0.9684, 0.6776], ["Hf", 0.2376, 0.612, 0.8312], ["Hf", 0.8941, 0.8991, 0.8781], ["N", 0.262, 0.3114, 0.4943], ["O", 0.147, 0.6082, 0.1988], ["O", 0.3277, 0.4683, 0.2988], ["N", 0.2165, 0.3876, 0.7407], ["O", 0.9268, 0.9229, 0.3235], ["Hf", 0.0123, 0.1455, 0.9487], ["Hf", 0.2714, 0.8967, 0.0329], ["O", 0.0064, 0.1921, 0.7446], ["N", 0.9051, 0.909, 0.6832], ["Mg", 0.3013, 0.8865, 0.3484], ["N", 0.1359, 0.6152, 0.6709], ["O", 0.0694, 0.3625, 0.177], ["Hf", 0.0627, 0.025, 0.6805], ["O", 0.7558, 0.2511, 0.3442], ["Hf", 0.6861, 0.3798, 0.4588], ["O", 0.6812, 0.7198, 0.1468], ["Hf", 0.1906, 0.4645, 0.5672], ["O", 0.7143, 0.8949, 0.9009], ["Hf", 0.539, 0.9167, 0.8634], ["Hf", 0.5705, 0.8598, 0.4995], ["O", 0.7891, 0.5187, 0.412], ["O", 0.3741, 0.6799, 0.7296], ["O", 0.1677, 0.006, 0.3314], ["N", 0.2243, 0.1048, 0.6205], ["Hf", 0.7554, 0.6469, 0.5219], ["Hf", 0.3105, 0.3414, 0.9047], ["O", 0.5395, 0.8995, 0.688], ["O", 0.3319, 0.2819, 0.0731], ["O", 0.5936, 0.5895, 0.8202], ["O", 0.5058, 0.7799, 0.9735], ["Hf", 0.8623, 0.925, 0.4967], ["O", 0.705, 0.3582, 0.8324], ["O", 0.8455, 0.0939, 0.8961], ["O", 0.5162, 0.1982, 0.2405], ["O", 0.9558, 0.7439, 0.497], ["O", 0.9064, 0.4227, 0.7275], ["O", 0.2111, 0.7356, 0.4007], ["N", 0.1656, 0.8597, 0.663], ["O", 0.2299, 0.7316, 0.9554], ["O", 0.8387, 0.5779, 0.9485], ["Hf", 0.0479, 0.3952, 0.8334], ["O", 0.5438, 0.2948, 0.0135], ["O", 0.6769, 0.1433, 0.7515], ["Hf", 0.5118, 0.8288, 0.1674], ["Hf", 0.4991, 0.5541, 0.667], ["Hf", 0.7909, 0.5786, 0.1146], ["N", 0.9223, 0.6791, 0.1983], ["O", 0.99, 0.7499, 0.8697], ["O", 0.4687, 0.3783, 0.7366], ["O", 0.5718, 0.6851, 0.5546], ["O", 0.573, 0.412, 0.3108], ["O", 0.7633, 0.267, 0.5854], ["Hf", 0.5633, 0.2463, 0.8478], ["Hf", 0.0425, 0.9799, 0.194], ["Hf", 0.9191, 0.2763, 0.2368], ["Mg", 0.316, 0.6376, 0.2412], ["O", 0.8356, 0.6543, 0.6849], ["N", 0.7352, 0.8, 0.4264], ["O", 0.0823, 0.522, 0.4247], ["O", 0.4298, 0.9731, 0.0864], ["N", 0.1124, 0.8414, 0.1162], ["N", 0.8801, 0.9214, 0.0743], ["O", 0.6666, 0.4941, 0.6123], ["O", 0.3835, 0.2008, 0.8376], ["O", 0.3442, 0.5488, 0.5507], ["Hf", 0.405, 0.3229, 0.3555], ["Hf", 0.6212, 0.1485, 0.5832], ["Hf", 0.639, 0.3432, 0.1597], ["Hf", 0.1516, 0.1516, 0.441], ["N", 0.9932, 0.1486, 0.1333], ["O", 0.3648, 0.5154, 0.9276], ["O", 0.9227, 0.3036, 0.9227], ["O", 0.7378, 0.1843, 0.1393], ["N", 0.663, 0.9586, 0.1907], ["O", 0.1012, 0.5329, 0.93], ["Hf", 0.2639, 0.7277, 0.5782], ["Hf", 0.8022, 0.8333, 0.2196], ["O", 0.632, 0.4973, 0.0632], ["O", 0.4882, 0.8749, 0.3421], ["Hf", 0.3529, 0.2524, 0.64], ["Mg", 0.4527, 0.1452, 0.0759], ["Hf", 0.0624, 0.6878, 0.0547], ["Hf", 0.6545, 0.1021, 0.3001], ["O", 0.458, 0.1035, 0.6452], ["O", 0.1905, 0.0593, 0.0658], ["O", 0.0013, 0.0511, 0.5134], ["O", 0.1457, 0.2745, 0.9456]]}, "structure_after_r2scan": {"lattice_angstrom": [[11.342, -0.321, -0.282], [-0.321, 11.956, 0.319], [-0.282, 0.319, 10.561]], "sites_fractional": [["Hf", 0.5304, 0.5995, 0.0282], ["Hf", 0.0018, 0.731, 0.6836], ["Hf", 0.7729, 0.5343, 0.8418], ["O", 0.3508, 0.9383, 0.8383], ["Hf", 0.7527, 0.0373, 0.0238], ["O", 0.3356, 0.8158, 0.1987], ["Hf", 0.8398, 0.2875, 0.7454], ["O", 0.5878, 0.0859, 0.9312], ["O", 0.0696, 0.9945, 0.8519], ["N", 0.6848, 0.0212, 0.4878], ["O", 0.3732, 0.867, 0.509], ["Hf", 0.2049, 0.1834, 0.158], ["O", 0.0716, 0.2633, 0.2941], ["N", 0.502, 0.3079, 0.5135], ["O", 0.8057, 0.3794, 0.2102], ["O", 0.2982, 0.1916, 0.331], ["Mg", 0.1279, 0.4397, 0.2639], ["O", 0.4601, 0.6473, 0.185], ["Hf", 0.0442, 0.6519, 0.3649], ["Hf", 0.3513, 0.9716, 0.6549], ["Hf", 0.247, 0.6035, 0.8521], ["Hf", 0.8902, 0.9032, 0.8652], ["N", 0.2412, 0.3179, 0.516], ["O", 0.1296, 0.6068, 0.2005], ["O", 0.296, 0.4769, 0.3049], ["N", 0.2113, 0.4276, 0.7943], ["O", 0.9236, 0.9152, 0.3272], ["Hf", 0.0324, 0.1462, 0.9084], ["Hf", 0.2693, 0.8862, 0.0241], ["O", 0.0063, 0.2402, 0.7423], ["N", 0.9154, 0.8934, 0.6635], ["Mg", 0.2731, 0.8914, 0.3396], ["N", 0.1399, 0.6249, 0.6707], ["O", 0.0408, 0.3999, 0.1021], ["Hf", 0.0826, 0.9919, 0.6611], ["O", 0.6674, 0.2253, 0.3632], ["Hf", 0.6571, 0.3997, 0.4501], ["O", 0.6804, 0.694, 0.1551], ["Hf", 0.1872, 0.4632, 0.5916], ["O", 0.7138, 0.9075, 0.8795], ["Hf", 0.5376, 0.9132, 0.8778], ["Hf", 0.57, 0.8659, 0.5094], ["O", 0.7489, 0.5457, 0.3775], ["O", 0.3814, 0.6782, 0.7412], ["O", 0.1627, 0.0246, 0.3155], ["N", 0.2327, 0.0967, 0.6134], ["Hf", 0.7471, 0.6553, 0.5208], ["Hf", 0.3346, 0.3481, 0.9292], ["O", 0.5289, 0.9065, 0.6878], ["O", 0.3253, 0.315, 0.1264], ["O", 0.6018, 0.5853, 0.8386], ["O", 0.5262, 0.7659, 0.9775], ["Hf", 0.8486, 0.947, 0.4899], ["O", 0.7086, 0.3687, 0.8396], ["O", 0.8644, 0.0781, 0.8752], ["O", 0.5173, 0.1558, 0.1928], ["O", 0.9361, 0.696, 0.502], ["O", 0.9145, 0.4469, 0.776], ["O", 0.205, 0.7305, 0.3984], ["N", 0.1697, 0.8536, 0.6435], ["O", 0.2381, 0.7337, 0.9596], ["O", 0.8575, 0.5763, 0.9999], ["Hf", 0.0519, 0.407, 0.9057], ["O", 0.5274, 0.2986, 0.0047], ["O", 0.6896, 0.1793, 0.7332], ["Hf", 0.5149, 0.8181, 0.1698], ["Hf", 0.4979, 0.5605, 0.6774], ["Hf", 0.7862, 0.5554, 0.179], ["N", 0.919, 0.6816, 0.2169], ["O", 0.9797, 0.7593, 0.8731], ["O", 0.4583, 0.385, 0.7502], ["O", 0.5707, 0.6988, 0.5677], ["O", 0.5472, 0.3992, 0.2836], ["O", 0.7705, 0.3092, 0.5628], ["Hf", 0.5696, 0.2541, 0.8385], ["Hf", 0.0292, 0.9656, 0.1853], ["Hf", 0.9313, 0.2711, 0.1515], ["Mg", 0.2992, 0.6406, 0.2456], ["O", 0.8223, 0.651, 0.7043], ["N", 0.73, 0.8101, 0.4257], ["O", 0.0719, 0.4978, 0.433], ["O", 0.4515, 0.9414, 0.051], ["N", 0.1146, 0.8468, 0.1133], ["N", 0.8798, 0.9094, 0.0673], ["O", 0.6443, 0.506, 0.5925], ["O", 0.3824, 0.205, 0.8433], ["O", 0.3386, 0.5506, 0.5603], ["Hf", 0.3815, 0.3448, 0.3428], ["Hf", 0.6283, 0.1697, 0.5529], ["Hf", 0.632, 0.3062, 0.1683], ["Hf", 0.1523, 0.1652, 0.4433], ["N", 0.0216, 0.1263, 0.1059], ["O", 0.3804, 0.5183, 0.96], ["O", 0.9149, 0.28, 0.9528], ["O", 0.7565, 0.1687, 0.1425], ["N", 0.671, 0.9375, 0.1652], ["O", 0.0914, 0.5661, 0.9391], ["Hf", 0.2703, 0.7238, 0.5849], ["Hf", 0.7988, 0.8176, 0.2209], ["O", 0.6447, 0.4811, 0.077], ["O", 0.5102, 0.9236, 0.3319], ["Hf", 0.3657, 0.249, 0.6368], ["Mg", 0.4383, 0.1076, 0.0314], ["Hf", 0.0388, 0.6927, 0.0562], ["Hf", 0.627, 0.058, 0.2863], ["O", 0.4703, 0.1104, 0.6273], ["O", 0.2668, 0.0631, 0.0654], ["O", 0.9984, 0.0698, 0.5029], ["O", 0.1662, 0.2643, 0.9616]]}, "run_times": ["r²SCAN and HSE06 on the channel's crystal in our DFT code (8 atoms): 40 s on 16 vCPUs (AMD EPYC).", "melt, quench and vibrations of the glass with PET-MAD, 6 runs (109 atoms): 1,259 to 2,112 s each on 4 vCPUs (AMD EPYC, Intel Xeon).", "r²SCAN relaxation of the glass in our DFT code, 6 runs (109 atoms): 216 to 1,172 s each on 16 vCPUs (AMD EPYC, Intel Xeon).", "levels of the glass in our DFT code, once with HSE06 and twice with dielectric-dependent PBE0, 6 runs (109 atoms): 766 to 1,844 s each on 16 vCPUs (Intel Xeon).", "melt and quench of the insulator on the channel with PET-MAD, 10 runs (223 atoms): 515 to 1,084 s each on 16 vCPUs (AMD EPYC, Intel Xeon).", "r²SCAN relaxation of the stack in our DFT code, 10 runs (223 atoms): 177 to 612 s each on 16 vCPUs (AMD EPYC, Intel Xeon)."]}